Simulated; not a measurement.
{"formula": "Mg4TeSe3", "space_group": "R3m", "property": "point defect", "of": {"defect": "F on Se's site", "site": ["Se", "3a", 0, 0, 0.8078]}, "method": {"name": "HSE06 supercell at one k-point, with the atoms held where r²SCAN+rVV10 left them after a search in PBEsol, and corrected for its size", "program": "VASP 6.6.1, with our DFT code for the band gap and the permittivities, and pydefect 0.10.1 for the correction", "known_error": "Twenty donors' levels were 0.13 eV from measured ones on average, but the eight deeper than 0.1 eV were 0.3 off and the worst 1.2."}, "notes": ["Only the nearest neighbours are listed, so longer bonds may be left out.", "The remaining notes are on the crystal's structure and ground state.", "The gap in r²SCAN+rVV10 is typically 20 to 30% too narrow, by our tests.", "With spin–orbit coupling a gap in r²SCAN+rVV10 is usually too narrow, so it needn't be nearer the real one than the gap without."], "caution": "Some of these results are doubtful; see the notes after them.", "structure": {"cell": {"a": 4.278, "c": 42.023}, "sites": [["Mg", "3a", 0, 0, 0], ["Mg", "3a", 0, 0, 0.2403], ["Mg", "3a", 0, 0, 0.4936], ["Mg", "3a", 0, 0, 0.7467], ["Te", "3a", 0, 0, 0.3065], ["Se", "3a", 0, 0, 0.0611], ["Se", "3a", 0, 0, 0.5547], ["Se", "3a", 0, 0, 0.8078]], "relaxed_in": "r²SCAN+rVV10", "starting_structure": "a calculated one, made by putting other elements into a structure from the Materials Project or the Crystallography Open Database and relaxing it with the learned potential PET-OMat"}, "values": {"host_band_gap_eV": 2.46, "stable_charges": [1, 0, -1], "transition_levels": [{"charges": "+1/0", "above_valence_band_eV": 2.01, "below_conduction_band_eV": 0.44}, {"charges": "0/-1", "above_valence_band_eV": 2.11, "below_conduction_band_eV": 0.35}]}, "ground_state": {"method": "r²SCAN+rVV10", "program": "our DFT code", "energy_above_hull_meV_per_atom": 37, "magnetic_order": "none"}, "notes_on_the_results": {"notes": ["Charges from +1 to −1 were calculated, in a supercell of 56 atoms whose images lie 11.3 Å apart. There, at one mean-value k-point, away from Γ, VASP relaxed 14 defect structures with PBEsol, and then, with r²SCAN+rVV10, the best at each charge that the defect held. A relaxation stops, often at its first step in the second functional, once it is predicted to gain under 4 meV more in the first or 8 meV in the second, and that gain is counted. One that runs out of steps may have up to 50 meV left. The size correction (after Kumagai and Oba) uses a static permittivity of 6.9. Of three sites it is on the one that is lowest at a charge of +1, by 0.02 and 0.15 eV in PBEsol. Its other charges were started only there, and on another site its levels may differ.", "VASP then ran HSE06 on three of the defect's structures and on the perfect cell, with the atoms held. Those are the states that were stable in r²SCAN or might become so, and the hybrid hasn't tested any other charge. The valence-band top is the perfect cell's highest level, moved by r²SCAN's step from its k-point to the true top, and the gap of 2.5 eV is HSE06's by our DFT code. These values leave out spin–orbit coupling, which narrows the ground state's gap by 0.27 eV.", "As the Fermi level rises through the gap, the defect's charge goes from +1 to 0, then −1. (+1/0) lies 2.01 eV above the valence-band top and 0.44 eV below the conduction-band bottom. (0/−1) lies 2.11 eV above the valence-band top and 0.35 eV below the conduction-band bottom.", "Counting from the valence-band top, the study from r²SCAN+rVV10's energies, in the same gap, has (+1/0) at 1.84 eV; (0/−1) at 2.11 eV.", "At a charge of +1, it has 2 Mg at 1.94 Å, where Se had 4 Mg at 2.57 to 2.60 Å (of which 2 Mg are now 3.79 to 3.84 Å away), and lies 0.9 Å off the site. At a charge of 0, with one unpaired electron and 54% of the atoms' spin on two Mg, one F and one Se, it has 2 Mg at 1.92 Å, where Se had 4 Mg at 2.57 to 2.60 Å (of which 2 Mg are now 3.36 to 3.39 Å away), and lies 1.1 Å off the site. At a charge of −1, it has 2 Mg at 1.90 Å, where Se had 4 Mg at 2.57 to 2.60 Å (of which 2 Mg are now 3.46 to 3.63 Å away), and lies 1.7 Å off the site.", "The charge 0 is stable by only 0.05 eV, which is within this method's error, so it may not be stable at all. HSE06 often makes so wide a gap too narrow, by a few tenths of an eV or, in the widest, by over 2 eV, so levels may lie further from one edge or both than is given, and one just inside the true gap may be missed."]}, "run_times": {"this_property": ["Our DFT code, r²SCAN single point, 2 runs (8 atoms): 5 s (49 k-points) and 6 s (196 k-points) on 4 vCPUs (AMD EPYC 9R45).", "Our DFT code, r²SCAN single point with band energies, 3 runs (8 atoms): from 6 s (49 k-points, bands at 8 k-points) to 15 s (49 k-points, bands at 41 k-points) on 4 vCPUs, summing to 30 s.", "Our DFT code, HSE06 single point with band energies (8 atoms, 49 k-points, bands at 1 k-point): 48 s on 16 vCPUs (Intel Xeon).", "Our DFT code, r²SCAN DFPT Γ-point phonons, permittivity and Born charges with their ground state (8 atoms, 100 k-points, further k-points of its own for the field's response): 5 s on one H100 GPU.", "pydefect, finite-size charge corrections, 15 runs: 1 to 3 s each on 4 vCPUs, summing to 31 s.", "Its runs, timed or not, include those on the perfect crystal, and the semilocal search for the defect's structures."]}}